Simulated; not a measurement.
{"formula": "Y2RuSnC", "space_group": "P4/mmm", "property": "plasma frequency and Fermi velocity", "method": {"name": "r²SCAN", "program": "The DFT code and BoltzTraP2 26.3.1", "known_error": "In our tests on 28 metals, its plasma frequencies missed the measured ones by 13% in the median and were mostly too high, most of all in the magnets Fe and FeSn, at 1.7 and 2.6 times the measured."}, "notes": ["BoltzTraP2 interpolated the bands from 210 irreducible k-points. The sums over the Fermi surface are at 300 K, without spin–orbit coupling. The plasma frequency is Drude's, unscreened. All electrons are taken to have one mean free path λ, which isn't calculated. Correlations that make electrons heavier are left out."], "structure": {"cell": {"a": 4.987, "c": 3.975}, "sites": [["Y", "2e", 0, 0.5, 0.5], ["Ru", "1a", 0, 0, 0], ["Sn", "1c", 0.5, 0.5, 0], ["C", "1b", 0, 0, 0.5]], "relaxed_in": "r²SCAN", "starting_structure": "a calculated one from the Alexandria database"}, "values": {"plasma_frequency_eV": 5.01, "rms_fermi_velocity_1e5_m_per_s": 6.63, "resistivity_times_mean_free_path_1e-16_ohm_m2": 13.2, "lowest_plasma_frequency_eV": 4.59, "highest_plasma_frequency_eV": 5.76, "resistivity_times_mean_free_path_along_best_axis_1e-16_ohm_m2": 10.5, "resistivity_times_mean_free_path_along_worst_axis_1e-16_ohm_m2": 15.1}, "ground_state": {"method": "r²SCAN", "program": "dft", "energy_above_hull_meV_per_atom": 63, "magnetic_order": "none"}, "notes_on_the_results": {"notes": ["The plasma frequency is 4.59 eV in the ab plane and 5.76 along c, with a root mean square of 5.01. On their own k-mesh, these sums have 0.43 states per eV and atom at the Fermi level.", "The resistivity times λ is 15.1 × 10⁻¹⁶ Ω m² in the ab plane and 10.5 along c, with a harmonic mean of 13.2."]}, "run_times": {"this_property": ["r²SCAN single point with band energies, 3 runs (5 atoms, 432 k-points): from 10 s (bands at 90 k-points) to 16 s (bands at 320 k-points) on 4 vCPUs (AMD EPYC), summing to 36 s.", "BoltzTraP2, band interpolation and Boltzmann transport, 2 runs (5 atoms, 4 bands): 7 s (90 irreducible k-points) and 7 s (210 irreducible k-points) on 4 vCPUs (AMD EPYC).", "Together these used 3.3 vCPU-minutes."]}}